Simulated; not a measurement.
{"formula": "Na2Mn2Cl7", "space_group": "C2/m", "property": "magnetic ordering temperature, exchange couplings and magnons", "method": {"name": "r²SCAN+U+rVV10 (U = 1.7 eV on Mn) fit to collinear orders' energies, with a classical Monte Carlo", "program": "The DFT code and UppASD 6.0.2", "known_error": "On oxides and fluorides with a U it was mostly too low, and came within a quarter of the measured ordering temperature for 7 of 9 in our first test but only 1 of 11 in a second, where it gave 0.1 to 2 times the measured one, and it was far too high for a ferromagnetic iodide."}, "notes": ["These values belong to the calculated collinear order, which may well not be the real one, and another order would have others.", "The couplings are from the energies of collinear orders, with the relaxed crystal held. 16 runs were made, in cells of up to 22 atoms. The k-meshes have 32 to 64 points.", "The Curie–Weiss temperature is much rougher than an ordering temperature, and can have the wrong sign where couplings compete.", "A coupling's neighbours are the number of such pairs that an atom of its first site has, on average.", "With the same couplings, quantum spins S would have mean-field and Curie–Weiss temperatures (S + 1)/S times as large as these classical ones.", "With a U the couplings and magnons may still be too strong. Classical spins order too low, which can hide that in the temperature.", "The remaining notes are on the crystal's structure and ground state.", "In our tests on five chlorides and bromides, the gap in r²SCAN with a U was up to 1.5 eV too narrow.", "r²SCAN+U+rVV10 can choose the wrong magnetic order, or give one to a crystal that really has none."], "caution": "Some of these results are doubtful; see the notes after them.", "values": {"neel_temperature_K": null, "mean_field_temperature_K": null, "curie_weiss_temperature_K": 775, "model_keeps_the_order": true, "magnon_bandwidth_meV": null, "mean_spins_with_what_they_induce_μB": {"Mn": 4.5}, "chief_couplings": [{"pair": "Mn–Mn", "distance_Å": 4.74, "neighbours": 1, "J_meV": 200.3}]}, "structure": {"cell": {"a": 7.77, "b": 11.742, "c": 6.501, "beta": 95.47}, "sites": [["Na", "4g", 0, 0.3029, 0], ["Mn", "4i", 0.2774, 0, 0.376], ["Cl", "2c", 0, 0, 0.5], ["Cl", "4i", 0.4239, 0, 0.732], ["Cl", "8j", 0.2362, 0.1816, 0.2437]], "relaxed_in": "r²SCAN+U+rVV10 (U = 1.7 eV on Mn)", "starting_structure": "a calculated one from the Alexandria database"}, "ground_state": {"method": "r²SCAN+U+rVV10", "program": "dft", "energy_above_hull_meV_per_atom": 76, "magnetic_order": "antiferromagnetic", "kind_of_order_is_decided_in_this_method": false}, "notes_on_the_results": {"notes": ["They are fitted to E = −Σ J e·e over pairs of unit vectors, so a positive J favours parallel spins. There are 7 couplings, out to 7.0 Å, which take in those of longer bonds. Of the couplings, 6 are too small to tell from none, and taken as none. The fit misses the energies by 4.1 meV per spin, where those energies span 210 meV per spin. So large a misfit could hide weak couplings that matter, so the results are rough.", "All of one atom's couplings add up to: Mn +200 meV.", "In the model this order is stable against every small turn, so no spiral, canting or other order lies lower.", "In a classical Monte Carlo (UppASD) it is disordered even at a twenty-fifth of the 775 K of mean field, so no ordering temperature or magnons are given. Its couplings of over a twentieth of the strongest join the spins only into small groups.", "The remaining notes are on the crystal's structure and ground state.", "The magnetic order is undecided, since the lowest states are too close to rank with confidence.", "The gap depends on the order: in r²SCAN+U+rVV10 and on the same k-points, another state, with a net moment of 9.0 μB per formula unit, has a gap that is 0.25 eV narrower."]}, "run_times": {"this_property": ["r²SCAN+U+rVV10 single point, 16 runs (spin-polarised): from 7 s (11 atoms, 64 k-points) to 27 s (22 atoms, 36 k-points) on 16 vCPUs, summing to 3.9 min.", "UppASD, classical Heisenberg Monte Carlo temperature scan with the model's ground state and spin waves (4 spins and 2 couplings per cell, supercells of some thousands of spins): 8 s on 16 vCPUs (AMD EPYC).", "Together these used 65 vCPU-minutes."]}}